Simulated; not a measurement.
{"formula": "NaLiOsCl6", "space_group": "P-31c", "property": "Bader charges", "method": {"name": "r²SCAN, with Bader's analysis of the density", "program": "our DFT code", "known_error": "In our tests on over 100 crystals, our DFT code's and VASP's mean charges of an element differed by 0.01 e in the median, and by about 0.3 e at most, in perchlorates, where our DFT code's match a calculation with all the electrons."}, "notes": ["A Bader charge is not an oxidation state: in a salt it's usually smaller, and in an alloy it also counts how the atoms share the space.", "Our own script averages the atoms' charges, and gives any maximum of the density on a bond between two like atoms of a non-metal or metalloid to those atoms.", "The values leave out spin–orbit coupling.", "The remaining notes are on the crystal's structure and ground state.", "The magnetic orders were compared without spin–orbit coupling, which is strong on Os, and can change which is lowest.", "r²SCAN can choose the wrong magnetic order, or give one to a crystal that really has none."], "caution": "The crystal's structure or ground state is in some doubt; see the notes after the results.", "values": {"mean_charges_e": {"Na": 0.89, "Li": 0.91, "Os": 1.55, "Cl": -0.56}, "mean_basin_volumes_Å3": {"Na": 9.6, "Li": 3.6, "Os": 13.8, "Cl": 30.1}}, "structure": {"cell": {"a": 6.329, "c": 11.988}, "sites": [["Na", "2b", 0, 0, 0], ["Li", "2c", "1/3", "2/3", 0.25], ["Os", "2d", "2/3", "1/3", 0.25], ["Cl", "12i", 0.0237, 0.3712, 0.6375]], "relaxed_in": "r²SCAN", "starting_structure": "a calculated one from the Alexandria database"}, "ground_state": {"method": "r²SCAN", "program": "our DFT code", "energy_above_hull_meV_per_atom": 10, "magnetic_order": "antiferromagnetic"}, "notes_on_the_results": {"notes": ["The remaining notes are on the crystal's structure and ground state.", "In its magnetic order, a distortion strains the crystal by up to 0.3% and shifts atoms by up to 0.03 Å, which is averaged out in the structure that is given.", "Without a U, the gap in r²SCAN of a compound with moments on an open d shell can be several times too narrow.", "By the formula's charges, its Os has four 5d electrons, and in an octahedron spin–orbit coupling usually leaves such an ion with no moment (J = 0). So the real crystal may well have no moments on Os, and no order of them. In our tests K₂OsBr₆ and Ba₂YIrO₆ kept their moments even with the coupling, though both are really non-magnetic (Warzanowski et al., doi:10.1103/PhysRevB.108.125120, 2023; and Hammerath et al., arXiv:1707.06027, 2017)."]}, "run_times": {"this_property": ["Our DFT code, r²SCAN single point with Bader charges (36 atoms, 54 k-points, spin-polarised): 3.0 min on 16 vCPUs (Intel Xeon)."]}}